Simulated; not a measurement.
{"formula": "Ti10CuSn7", "space_group": "P-31m", "property": "Mössbauer parameters", "of": {"nucleus": "119Sn"}, "method": {"name": "r²SCAN", "program": "dft", "known_error": "In our tests its isomer shifts missed 27 measured ones by 0.12 mm/s on average, and its splittings were typically a quarter off, and too large for tin(II)."}, "notes": ["The parameters are for atoms at rest. Velocities are for the γ ray of 23.87 keV. The splitting has the sign of eQVzz, for the excited level's tabulated quadrupole moment Q of −132 mb (Stone, IAEA, INDC(NDS)-0833, 2021). A site's number counts its element's sites in the structure's order.", "The hyperfine field rests on the calculated magnetic order, leaves out its orbital and dipolar parts, and isn't given as a value. At Sb in Pd₂MnSb it was 15% too large (Phys. Rev. C 13, OSTI 7362589).", "The isomer shift is against CaSnO₃ or SnO₂, from the density at the nucleus by a straight line that is fitted to the measured shifts of 27 sites. How well it ranks similar crystals hasn't been tested.", "Spin–orbit coupling is left out, which can move the gradients at and beside Sn. In our tests it moved some heavy elements' by next to nothing, and Bi's in Bi₂Se₃ by over half.", "The gradients are those of the magnetic state, whose order, uneven filling of the orbitals or slight distortion can give a site a gradient or an asymmetry that the structure's symmetry forbids.", "Where the asymmetry is near 1, the signs and Vzz's axis say little.", "A range runs over a site's atoms, which the magnetic state makes differ."], "caution": "The crystal's structure or ground state is in some doubt; see the notes after the results.", "structure": {"cell": {"a": 8.256, "c": 5.593}, "sites": [["Ti", "2c", "1/3", "2/3", 0], ["Ti", "2d", "1/3", "2/3", 0.5], ["Ti", "6k", 0.2744, 0, 0.2385], ["Cu", "1a", 0, 0, 0], ["Sn", "1b", 0, 0, 0.5], ["Sn", "6k", 0.3855, 0, 0.7471]], "relaxed_in": "r²SCAN", "starting_structure": "a guess, made by putting other elements into another crystal's structure, and relaxing or resizing it with learned potentials"}, "values": {"sites": {"Sn1": {"isomer_shift_mm_per_s": 1.92, "quadrupole_splitting_mm_per_s": -0.36, "Vzz_1e21_V_per_m2": 4.3, "asymmetry": 0, "Vzz_axis": "along c (towards a neighbouring Cu)", "contact_hyperfine_field_T": null}, "Sn2": {"isomer_shift_mm_per_s": 1.69, "quadrupole_splitting_mm_per_s": {"from": -0.72, "to": 0.78}, "Vzz_1e21_V_per_m2": {"from": -8.29, "to": 7.56}, "asymmetry": 0.96, "contact_hyperfine_field_T": null}}, "mean_isomer_shift_mm_per_s": 1.73}, "ground_state": {"method": "r²SCAN", "program": "dft", "energy_above_hull_meV_per_atom": 0, "magnetic_order": "antiferromagnetic", "kind_of_order_is_decided_in_this_method": false}, "notes_on_the_results": {"notes": ["At Sn1 the calculation gives a contact hyperfine field of size 0.1 T.", "At Sn2 the calculation gives a contact hyperfine field of size 0.4 to 2.7 T.", "By Löwdin's projections, Sn1's valence shell holds 1.40 s and 3.12 p electrons, of which the p orbital along the axis of Vzz holds 1.09 electrons, and the two across it 1.01 each on average; Sn2's valence shell holds 1.39 s and 3.25 p electrons, of which the p orbital along the axis of Vzz holds 1.16 electrons, and the two across it 1.04 each on average. These counts move charge from anions to cations, so they compare only between sites with like neighbours, and to about 0.03 electron. In our tests an imbalance of under 0.2 electron followed the gradient poorly. In a few test crystals an s electron was worth about +3.6 mm/s of shift, and a p electron −0.4.", "The remaining notes are on the crystal's structure and ground state.", "The magnetic order is undecided, since the lowest states are too close to rank with confidence. DFT often gives a metal weak moments that the real one lacks, so this one's may not be real.", "In its magnetic order, a distortion shifts atoms by up to 0.01 Å, which is averaged out in the structure that is given."]}, "run_times": {"this_property": ["r²SCAN single point with electric field gradients, 2 runs (36 atoms, spin-polarised): 3.7 min (81 k-points) and 6.3 min (245 k-points) on 16 vCPUs (AMD EPYC).", "r²SCAN single point (36 atoms, 180 k-points, spin-polarised): 5.8 min on 16 vCPUs (AMD EPYC).", "Together these used 4.2 vCPU-hours."]}}